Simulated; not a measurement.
{"material": "amorphous Ti₃₈Zr₃₃Nb₂₉ oxide", "family": "optical oxide films and glasses", "design": {"base": "Nb", "second": "Zr", "second_percent": 33, "third": "Ti", "third_percent": 38, "fourth": null, "fourth_percent": 0}, "nominal_atomic_percent": {"Nb": 9.22, "O": 68.2, "Ti": 12.08, "Zr": 10.49}, "method": "One cell of this glass, which learned potentials quenched from the melt and DFT then relaxed. One cell's values scatter about the glass's. Springs kept the hot anions from pairing. So fast a quench leaves more disorder than a real glass has, and the composition may really crystallise or unmix. VASP then calculated the cells in r²SCAN+rVV10 at one k-point, without spin. A cell counts as relaxed if no force is over 0.15 eV/Å. A learned potential proposes how the ions follow a strain or a field, and directions in which it slides are pinned. That can leave one cell's modulus a fifth too high. The moduli are Voigt's averages, an upper bound. Neighbours are counted within 1.32 times the cation's usual distance to its three nearest anions, and their means are over the cations. The mean bond length averages each kind of bond's median. The formation energy is from the elements' crystals and molecules, whose runs had their own cutoff and k-meshes, with no correction. The electrons' responses are plain r²SCAN's. The spectrum is of independent electrons on a finer mesh, with the empty bands raised by HSE06's shift. Tauc's line is fitted where α is 30,000 to 200,000 per cm, and no gap is given where it ends well below the cells' lowest transitions. The index is at 633 nm, from ε∞ in a finite field, with that spectrum's dispersion.", "check_against_measurements": {"summary": "Against measurements on dense films and bulk glasses of oxides and oxynitrides, this method's mean error, and its root-mean-square error in a change, were: density 1% low and 5% (45 cases); Young's modulus 18% low and 21% (29 cases); index 1% high and 3% (34 cases); dielectric constant κ 3% low and 37% (76 cases); Tauc gap 13% low and 23% (31 cases, and 1 with no value). Over amorphous materials of all sorts, they were 1% high and 2% for 50 bond lengths, and 1% high and 13% for 53 coordination numbers. No formation energy or thermal conductivity was compared.", "properties": {"density": {"bar": "met", "least_change_taken_as_resolved": "12%"}, "Young's modulus": {"bar": "missed, with an error in a change of 21% (23% among films), against a bar of 11% and 64% for predicting no change", "least_change_taken_as_resolved": "26%"}, "refractive index": {"bar": "missed, with an error in a change of 4.1% among films, against a bar of 3.5% and 19% for predicting no change", "least_change_taken_as_resolved": "7%"}, "dielectric constant κ": {"bar": "missed, with an error in a change of 37% (45% among films), against a bar of 15% and 90% for predicting no change", "least_change_taken_as_resolved": "57%"}, "Tauc gap": {"bar": "missed, with an error in a change of 23%, against a bar of 9% and 39% for predicting no change", "least_change_taken_as_resolved": "26%"}, "mean bond length": {"bar": "missed, with an error in a change of 2.7% among films, against a bar of 2% and 22% for predicting no change", "least_change_taken_as_resolved": "4%"}, "mean coordination number": {"bar": "missed, with an error in a change of 13% (15% among films), against a bar of 10% and 69% for predicting no change", "least_change_taken_as_resolved": "17%"}}}, "known_limit": "In the comparison with measurements, five of nine films with much La or Zr had a calculated κ of 1.6 to 1.8 times the measured one, though two of LaLuO₃ had a third too little. So a rise in κ that comes from adding either may not be real.", "atoms_in_the_cell": {"Nb": 10, "O": 69, "Ti": 12, "Zr": 10}, "density_g_per_cm3": 4.434, "youngs_modulus_gpa": 100.536, "mean_coordination": 5.875, "mean_bond_length_angstrom": 2.017, "formation_energy_ev_per_atom": -3.248, "static_dielectric_constant": 25.067, "refractive_index": 2.242, "tauc_gap_ev": 4.172, "bulk_modulus_gpa": 90.154, "shear_modulus_gpa": 38.252, "electronic_dielectric_constant": 4.779, "hse06_gap_between_levels_at_gamma_ev": 4.263, "failures": [], "structure_from_the_learned_potential": {"cubic_cell_side_angstrom": 10.962, "positions_angstrom": {"Nb": [[8.775, 7.944, 4.14], [1.27, 2.006, 0.369], [6.635, 1.893, 8.066], [9.62, 1.766, 2.241], [4.222, 7.357, 1.864], [3.041, 0.897, 8.923], [3.348, 7.761, 5.503], [5.307, 2.045, 4.563], [5.58, 4.637, 10.346], [0.598, 9.546, 8.805]], "O": [[6.639, 6.246, 8.757], [9.694, 2.826, 4.115], [3.217, 5.494, 2.361], [6.859, 5.289, 6.422], [10.074, 6.718, 4.729], [8.88, 9.39, 5.417], [9.882, 10.778, 8.919], [3.87, 9.217, 1.184], [2.144, 8.777, 9.88], [5.995, 8.338, 1.317], [1.101, 5.577, 10.242], [10.404, 9.12, 3.458], [10.423, 8.693, 10.221], [1.572, 7.461, 5.574], [3.589, 7.168, 7.504], [2.302, 3.692, 4.507], [7.738, 2.209, 1.543], [3.674, 9.552, 5.796], [4.663, 6.3, 5.398], [1.817, 3.715, 1.097], [9.595, 3.843, 1.745], [3.916, 10.617, 10.05], [7.136, 7.593, 4.846], [9.474, 6.479, 7.956], [0.438, 2.536, 6.659], [1.053, 10.92, 5.025], [10.276, 2.141, 0.059], [4.038, 5.257, 9.288], [5.652, 6.352, 2.769], [1.448, 5.143, 7.191], [2.753, 6.941, 0.559], [2.314, 2.455, 9.693], [9.774, 4.643, 6.02], [3.627, 1.152, 4.798], [5.322, 6.198, 0.393], [9.33, 4.621, 9.728], [9.474, 0.69, 6.132], [2.913, 1.596, 7.116], [2.076, 10.435, 7.777], [7.876, 2.01, 9.975], [0.786, 7.399, 8.435], [10.768, 6.832, 1.064], [3.573, 7.884, 3.54], [8.448, 8.151, 2.245], [9.197, 0.457, 3.487], [5.392, 8.492, 9.582], [8.41, 2.877, 7.358], [4.212, 3.942, 6.766], [4.331, 2.77, 2.75], [9.402, 10.882, 0.907], [0.49, 1.697, 2.255], [6.147, 1.68, 6.248], [6.197, 3.691, 4.279], [5.717, 0.459, 0.752], [1.282, 0.189, 10.051], [8.168, 5.773, 3.183], [4.959, 1.509, 8.732], [7.576, 0.292, 8.174], [2.565, 0.898, 1.099], [6.152, 1.008, 3.369], [10.646, 9.239, 7.172], [1.111, 9.487, 1.472], [7.335, 4.714, 0.427], [5.123, 3.159, 0.313], [6.447, 3.835, 8.714], [7.874, 8.738, 7.821], [8.272, 7.205, 10.61], [0.732, 5.195, 2.903], [7.37, 9.836, 10.381]], "Ti": [[1.392, 5.742, 1.203], [8.737, 3.46, 0.054], [5.47, 9.684, 0.042], [7.121, 8.013, 9.27], [2.417, 10.081, 0.433], [5.899, 1.914, 1.64], [8.927, 10.151, 7.279], [9.783, 2.589, 6.069], [10.247, 10.528, 4.666], [2.828, 3.811, 2.786], [2.599, 0.112, 5.889], [8.571, 0.272, 10.196]], "Zr": [[2.576, 6.839, 9.359], [8.231, 4.87, 7.798], [5.009, 5.603, 7.394], [0.078, 6.416, 6.611], [2.283, 3.494, 6.448], [10.278, 6.603, 9.928], [6.416, 5.658, 4.471], [9.936, 4.791, 3.635], [10.189, 8.968, 1.337], [7.248, 6.622, 1.378]]}}, "structure_relaxed_by_dft": {"cubic_cell_side_angstrom": 10.964, "positions_angstrom": {"Nb": [[8.782, 7.924, 4.13], [1.251, 1.999, 0.358], [6.649, 1.898, 8.074], [9.57, 1.755, 2.288], [4.219, 7.356, 1.871], [3.059, 0.9, 8.931], [3.359, 7.769, 5.513], [5.313, 2.052, 4.567], [5.587, 4.638, 10.349], [0.597, 9.555, 8.804]], "O": [[6.645, 6.244, 8.765], [9.666, 2.827, 4.121], [3.255, 5.475, 2.363], [6.859, 5.257, 6.42], [10.101, 6.703, 4.714], [8.894, 9.373, 5.425], [9.88, 10.77, 8.914], [3.855, 9.2, 1.173], [2.139, 8.789, 9.9], [5.989, 8.344, 1.316], [1.098, 5.593, 10.236], [10.401, 9.103, 3.463], [10.431, 8.696, 10.225], [1.581, 7.491, 5.59], [3.593, 7.173, 7.507], [2.299, 3.682, 4.504], [7.748, 2.226, 1.529], [3.704, 9.56, 5.813], [4.683, 6.317, 5.41], [1.814, 3.71, 1.073], [9.585, 3.876, 1.74], [3.912, 10.641, 10.088], [7.167, 7.589, 4.894], [9.486, 6.489, 7.952], [0.438, 2.528, 6.657], [1.062, 10.918, 5.032], [10.268, 2.165, 0.017], [4.049, 5.27, 9.291], [5.672, 6.384, 2.782], [1.451, 5.145, 7.179], [2.751, 6.928, 0.564], [2.34, 2.45, 9.705], [9.775, 4.637, 6.031], [3.629, 1.161, 4.796], [5.316, 6.201, 0.4], [9.314, 4.642, 9.731], [9.479, 0.682, 6.123], [2.917, 1.597, 7.117], [2.087, 10.438, 7.799], [7.859, 1.994, 9.968], [0.792, 7.42, 8.432], [10.751, 6.819, 1.069], [3.57, 7.873, 3.548], [8.423, 8.175, 2.245], [9.189, 0.424, 3.499], [5.377, 8.487, 9.587], [8.427, 2.869, 7.381], [4.211, 3.946, 6.745], [4.319, 2.746, 2.741], [9.394, 10.882, 0.894], [0.435, 1.72, 2.233], [6.161, 1.728, 6.251], [6.172, 3.703, 4.241], [5.728, 0.454, 0.77], [1.266, 0.197, 10.065], [8.184, 5.802, 3.189], [4.968, 1.494, 8.725], [7.579, 0.282, 8.147], [2.531, 0.901, 1.131], [6.184, 1.028, 3.374], [10.664, 9.247, 7.156], [1.093, 9.474, 1.483], [7.336, 4.727, 0.408], [5.132, 3.155, 0.314], [6.438, 3.839, 8.705], [7.891, 8.723, 7.832], [8.281, 7.231, 10.616], [0.765, 5.165, 2.89], [7.357, 9.834, 10.371]], "Ti": [[1.384, 5.74, 1.184], [8.766, 3.451, 0.059], [5.45, 9.681, 0.043], [7.12, 8.017, 9.276], [2.392, 10.086, 0.454], [5.89, 1.916, 1.643], [8.924, 10.151, 7.269], [9.779, 2.592, 6.077], [10.265, 10.503, 4.684], [2.824, 3.805, 2.78], [2.618, 0.111, 5.89], [8.558, 0.263, 10.192]], "Zr": [[2.589, 6.862, 9.357], [8.244, 4.875, 7.796], [5.016, 5.594, 7.394], [0.088, 6.428, 6.605], [2.282, 3.48, 6.447], [10.274, 6.612, 9.913], [6.424, 5.668, 4.475], [9.954, 4.793, 3.619], [10.167, 8.964, 1.334], [7.246, 6.62, 1.371]]}}, "run_times": ["melt and quench on the learned potential PET-MAD-S 1.6 (with VASP's single points, to correct its pressure), 6 runs (97 to 104 atoms): 4,463 to 6,915 s each on 4 vCPUs (AMD EPYC, Intel Xeon).", "r²SCAN+rVV10 relaxation in VASP, 6 runs (97 to 104 atoms): 367 to 1,829 s each on 16 vCPUs (AMD EPYC, Intel Xeon).", "r²SCAN response to a field in VASP, 4 runs (97 to 101 atoms): 1,846 to 3,681 s each on 16 vCPUs (AMD EPYC).", "r²SCAN+rVV10 force constants in VASP, 4 runs (97 to 101 atoms): 902 to 1,203 s each on 16 vCPUs (AMD EPYC).", "r²SCAN+rVV10 elastic constants in VASP, 6 runs (97 to 104 atoms): 950 to 3,184 s each on 16 vCPUs (AMD EPYC, Intel Xeon).", "HSE06 levels in VASP, 4 runs (97 to 101 atoms): 207 to 395 s each on 16 vCPUs (AMD EPYC, Intel Xeon).", "r²SCAN optical spectrum in VASP, 4 runs (97 to 101 atoms): 607 to 1,112 s each on 16 vCPUs (AMD EPYC, Intel Xeon)."]}